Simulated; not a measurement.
{"formula": "RaFe2Cl8", "space_group": "P-1", "property": "altermagnetism and spin splitting", "method": {"name": "r²SCAN+U+rVV10 (U = 2.5 eV on Fe)", "program": "dft", "known_error": "Its classing of a given order agreed with a second analysis for all 137 antiferromagnets in our tests, so it is as sure as the calculated order and structure."}, "notes": ["These values belong to the calculated collinear order, which may well not be the real one, and another order would have others.", "The values leave out spin–orbit coupling.", "The remaining notes are on the crystal's structure and ground state.", "Nearly all the compounds of Ra from which the hull is built are copies of like elements' compounds, so a missing competing phase is likelier than usual.", "In our tests on five chlorides and bromides, the gap in r²SCAN with a U was up to 1.5 eV too narrow.", "r²SCAN+U+rVV10 can choose the wrong magnetic order, or give one to a crystal that really has none."], "caution": "Some of these results are doubtful; see the notes after them.", "structure": {"cell": {"a": 6.973, "b": 9.831, "c": 10.486, "alpha": 75.36, "beta": 73.45, "gamma": 75.35}, "sites": [["Ra", "2i", 0.1514, 0.2725, 0.2115], ["Fe", "2i", 0.1951, 0.7011, 0.063], ["Fe", "2i", 0.3828, 0.7984, 0.5207], ["Cl", "2i", 0.1101, 0.1712, 0.9454], ["Cl", "2i", 0.1924, 0.5734, 0.2675], ["Cl", "2i", 0.2196, 0.9053, 0.6954], ["Cl", "2i", 0.2543, 0.6021, 0.5738], ["Cl", "2i", 0.2564, 0.5389, 0.9311], ["Cl", "2i", 0.2863, 0.2482, 0.4929], ["Cl", "2i", 0.313, 0.9301, 0.3287], ["Cl", "2i", 0.4265, 0.8359, 0.994]], "relaxed_in": "r²SCAN+U+rVV10 (U = 2.5 eV on Fe)", "starting_structure": "a guess, made by putting other elements into another crystal's structure, with its cell estimated from like compounds, by learned potentials and a fit to DFT's volumes"}, "values": {"is_altermagnet": false, "largest_spin_moment_within_a_sphere_μB": 3.9, "best_other_order_less_best_altermagnet_meV_per_magnetic_atom": null}, "ground_state": {"method": "r²SCAN+U+rVV10", "program": "dft", "energy_above_hull_meV_per_atom": 32, "magnetic_order": "antiferromagnetic"}, "notes_on_the_results": {"notes": ["In the calculated order, spins are opposed in all of the Fe2–Fe2 pairs at 4.54 Å and in all of the Fe1–Fe1 pairs at 5.14 Å. An element's sites are numbered as they come in the structure. The real crystal's pattern can be another.", "It isn't an altermagnet, since an inversion takes one spin's atoms to the other's, which makes the two spins' bands the same at every k-point. Of the orders that were searched, the best altermagnet lies within 0.5 meV per Fe of it, which is too close to rank. That compares the best order of each sort on the structure and k-points of the search's rougher runs, and so leaves out what each gains by relaxing.", "The remaining notes are on the crystal's structure and ground state.", "The crystal's relaxation began in space group C2/c with 22 atoms in the primitive cell, and didn't keep that symmetry."]}}